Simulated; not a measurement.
{"formula": "Sr2AlRuO6", "space_group": "R-3m", "property": "orbital make-up of the electronic states", "method": {"name": "r²SCAN, with Löwdin's projections of the states", "program": "our DFT code", "known_error": "In our tests on 61 crystals, our DFT code and VASP agreed within 0.05 eV on a centre and 1 point on a share nine times in ten, but another choice of orbitals often changes a share by 10 to 60% of itself, and typically moves a centre by 0.1 eV, or by 0.3 for an early metal's d and 0.7 for a metal's p."}, "notes": ["Our DFT code projects the states on free atoms' orbitals, made orthogonal by Löwdin's method, and our own script averages over energy, so counts and shares are approximate.", "A shell's centre is the mean energy of the middle 80% of its filled states, over all its element's atoms, and its marks are the means around their 10% and 90% points. Its count includes its share of the bonds, so a formally empty shell has one too.", "What a shell has below the lowest energy that is counted, as in the 2s bands of N, O and F, is left out, so its count can be short.", "Energies are from the valence-band top, and states are counted down to −12 eV. A shell may have gaps between its marks, so its centre is a mean and needn't be a level. Weight in a distant band can pull a mark far out, and the centre too.", "The shares of the highest filled and the lowest empty state are means over any states that are degenerate with them. Those within 0.3 eV can differ, since a flatter band nearby can outweigh that state.", "The rest of the states lies in shells that aren't named, such as most elements' outer s, or in no orbital, as between the atoms. Most metals' empty p shells aren't projected on, so their neighbours' counts and shares take in part of that weight.", "The empty d shell of Sr is projected on for the shares, and not for the counts.", "The d shell of Sr is wide enough to take in part of the neighbours' states, so its weight in the filled states can be too high.", "The remaining notes are on the crystal's structure and ground state.", "r²SCAN can choose the wrong magnetic order, or give one to a crystal that really has none."], "caution": "The crystal's structure or ground state is in some doubt; see the notes after the results.", "structure": {"cell": {"a": 5.51, "c": 27.475}, "sites": [["Sr", "6c", 0, 0, 0.1303], ["Sr", "6c", 0, 0, 0.2835], ["Al", "3a", 0, 0, 0], ["Al", "3b", 0, 0, 0.5], ["Ru", "6c", 0, 0, 0.4085], ["O", "18h", 0.1552, 0.8448, 0.4568], ["O", "18h", 0.1627, 0.8373, 0.039]], "relaxed_in": "r²SCAN", "starting_structure": "a calculated one from the Alexandria database"}, "values": {"filled_shells": {"Al 3p": {"electrons_per_atom": 0.6, "centre_eV": -4.57, "lower_mark_eV": -6.2, "upper_mark_eV": -2.0}, "Ru 4d": {"electrons_per_atom": 5.6, "centre_eV": -4.33, "lower_mark_eV": -6.4, "upper_mark_eV": -0.3}, "O 2p": {"electrons_per_atom": 5.1, "centre_eV": -2.93, "lower_mark_eV": -5.8, "upper_mark_eV": -0.9}}, "shares_within_0.3_eV_of_the_valence_band_top_percent": {"O 2p": 55, "Ru 4d": 40, "Sr 4d": 2, "Al 3p": 1, "the rest": 2}, "shares_within_0.3_eV_of_the_conduction_band_bottom_percent": {"Ru 4d": 61, "O 2p": 32, "Sr 4d": 3, "Al 3p": 1, "the rest": 3}, "shares_of_the_highest_filled_state_percent": {"O 2p": 56, "Ru 4d": 39, "Sr 4d": 2, "the rest": 2}, "shares_of_the_lowest_empty_state_percent": {"Ru 4d": 61, "O 2p": 31, "Sr 4d": 2, "the rest": 5}}, "ground_state": {"method": "r²SCAN", "program": "our DFT code", "energy_above_hull_meV_per_atom": 55, "magnetic_order": "antiferromagnetic"}, "notes_on_the_results": {"notes": ["The remaining notes are on the crystal's structure and ground state.", "The crystal lies 55 meV per atom above another structure of this formula, one from Alexandria in space group Fm-3m.", "Without a U, the gap in r²SCAN of a compound with moments on an open d shell can be several times too narrow.", "The ground state leaves out spin–orbit coupling, which is strong on Ru, and can change or remove the moments, and with them the order and any gap."]}, "run_times": {"this_property": ["Our DFT code, r²SCAN single point with density of states, 2 runs (20 atoms, 6×6×6 k-mesh, 12×12×12 k-mesh for the density of states, spin-polarised): 1.7 min each on 16 vCPUs (AMD EPYC).", "Of these, the runs added for the analysis of the shells (methods run: r²SCAN) used 27 vCPU-minutes.", "Of these, the runs added for the analysis of the band edges (methods run: r²SCAN) used 27 vCPU-minutes.", "A calculation may also rest on runs that weren't added for it."]}}